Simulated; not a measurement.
{"formula": "NbVSi4", "space_group": "P2", "property": "Bader charges", "method": {"name": "r²SCAN, with Bader's analysis of the density", "program": "our DFT code", "known_error": "In our tests on over 100 crystals, our DFT code's and VASP's mean charges of an element differed by 0.01 e in the median, and by about 0.3 e at most, in perchlorates, where our DFT code's match a calculation with all the electrons."}, "notes": ["A Bader charge is not an oxidation state: in a salt it's usually smaller, and in an alloy it also counts how the atoms share the space.", "Our own script averages the atoms' charges, and gives any maximum of the density on a bond between two like atoms of a non-metal or metalloid to those atoms.", "Electrons between the atoms, as in an electride, count as an atom's unless the density has a maximum there."], "structure": {"cell": {"a": 4.661, "b": 12.905, "c": 4.68, "beta": 119.6}, "sites": [["Nb", "1a", 0, 0, 0], ["Nb", "1a", 0, 0.4962, 0], ["Nb", "1c", 0.5, 0.6637, 0], ["V", "1b", 0, 0.3295, 0.5], ["V", "1b", 0, 0.8333, 0.5], ["V", "1c", 0.5, 0.164, 0], ["Si", "2e", 0.1773, 0.6678, 0.3437], ["Si", "2e", 0.1807, 0.1675, 0.3475], ["Si", "2e", 0.3356, 0.4928, 0.6552], ["Si", "2e", 0.3371, 0.9993, 0.6619], ["Si", "2e", 0.3435, 0.8326, 0.1853], ["Si", "2e", 0.3451, 0.3266, 0.1777]], "relaxed_in": "r²SCAN", "starting_structure": "a calculated one from the Materials Project"}, "values": {"mean_charges_e": {"Nb": 0.86, "V": 0.92, "Si": -0.45}, "mean_basin_volumes_Å3": {"Nb": 13.3, "V": 10.1, "Si": 14.6}}, "ground_state": {"method": "r²SCAN", "program": "our DFT code", "energy_above_hull_meV_per_atom": 30, "magnetic_order": "none"}, "run_times": {"this_property": ["Our DFT code, r²SCAN single point with Bader charges (18 atoms, 384 k-points): 33 s on 16 vCPUs (AMD EPYC)."]}}